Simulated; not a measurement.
{"formula": "Ir2CuInB", "space_group": "P4/mmm", "property": "optical response and colour of a metal", "method": {"name": "r²SCAN", "program": "dft", "known_error": "In our tests on 21 metals, its reflectance near 633 nm missed the measured one by 4 percentage points in the median, but by 19 to 28 in copper, TiN and AuAl₂, and in an earlier test by 38 in VN."}, "notes": ["The spectrum is that of independent particles, without local fields or spin–orbit coupling. The free electrons' damping isn't calculated, but taken as 0.1 eV. The transitions between bands are smeared by 0.1 eV, and their lifetimes, which would smooth peaks and dips, are left out.", "A reflectance is a flat surface's at normal incidence, and the colour is that of its mirror reflection in daylight. They and ε are means over polarisations. The film is free-standing and has that mean ε, and the sunlight is AM1.5G. The sphere is far smaller than the wavelength, and a value for a range is a mean over photon energy. The dip is the lowest clear local minimum from 390 to 750 nm, and its place is only rough.", "r²SCAN puts the filled d bands of Cu too high, so any transitions from them begin too low, in a true metal by some tenths of an eV.", "The lowest plasmon is taken as the first energy at which ε₁ rises through zero with an ε₂ under 2, or under 5 if that zero is sharp. The strongest peak of energy loss can lie far higher. Over 8 eV ε₁ often grazes zero, so the plasmon can be many eV wide, and another zero could have counted. Its energy hasn't been tested against measurement."], "values": {"unscreened_plasma_energy_of_free_electrons_eV": 4.62, "least_unscreened_plasma_energy_over_polarisations_eV": 3.79, "polarisation_of_plasmon_and_onset": "along c", "lowest_plasmon_eV": 10.02, "interband_onset_eV": null, "reflectance_percent": {"450 nm": 38, "550 nm": 43, "633 nm": 44, "650 nm": 44}, "permittivity_at_633_nm": {"ε1": 6.8, "ε2": 15}, "dip_in_reflectance": {"wavelength_nm": 440, "reflectance_percent": 38}, "interband_ε2": {"0.5 eV": 3.3, "0.75 eV": 2.0, "1 eV": 4.6, "1.25 eV": 11, "1.5 eV": 14, "2 eV": 15, "3 eV": 10, "5 eV": 8.6}, "colour_CIELAB": {"L*": 72, "a*": -1, "b*": 5, "C*": 5}, "sunlight_absorbed_by_an_opaque_piece_percent": 53, "daylight_through_a_10_nm_film_percent": 31, "width_of_hyperbolic_range_eV": 0.16, "absorption_of_a_small_sphere_in_water_um2_per_um3": {"400 to 700 nm": 14, "700 to 1350 nm": 6.1}, "mean_interband_ε2_from_800_to_2500_nm": 6.8}, "structure": {"cell": {"a": 4.119, "c": 4.062}, "sites": [["Ir", "2e", 0, 0.5, 0.5], ["Cu", "1a", 0, 0, 0], ["In", "1c", 0.5, 0.5, 0], ["B", "1b", 0, 0, 0.5]], "relaxed_in": "r²SCAN", "starting_structure": "a calculated one from the Alexandria database"}, "ground_state": {"method": "r²SCAN", "program": "dft", "energy_above_hull_meV_per_atom": 88, "magnetic_order": "none"}, "notes_on_the_results": {"notes": ["The free electrons' plasma energy is 4.62 eV (3.8 across c and 5.9 along c). The plasmon is given for light polarised along c, where the crystal conducts best. That polarisation's ε₁ first rises through zero at 1.32 eV, but with an ε₂ of 13 that is too damped to count as a plasmon. The lowest zero that is sharp, or has little loss, is the plasmon at 10.02 eV.", "Up to 8 eV, the mean ε₂ of the transitions between bands has local peaks of 15 at 1.8 eV, 15 at 3.5 eV, 12 at 4.4 eV and 13 at 5.7 eV. For light polarised along c, the ε₂ of the transitions between bands is already over 1 at 0.3 eV, the lowest energy that is looked at, so no onset is given. A clear window, in which it stays under 1 just above the plasmon, is looked for only where the plasmon lies under 5 eV.", "At 633 nm, depending on the polarisation, it reflects 43% across c and 46% along c, a contrast of 3 points.", "Between 0.5 and 5 eV, a small sphere of it in water absorbs with its most prominent peak at 3.83 eV, where its cross-section for each volume is 32 μm² per μm³ and ε is 1.1 + 9.9i for the polarisation that absorbs most. The sphere's plasmon needs ε₁ near −3.5 and a small ε₂.", "From 0.91 eV to 1.07 eV the crystal is hyperbolic: ε₁ is negative for one polarisation and positive for another, and in both larger in size than ε₂. The loss matters least at 1.04 eV, where ε is 12 + 7.7i across c and −10 + 6.8i along c. Its lower end is set by the positive ε₁, and just beyond it ε is 5.5 + 5.7i across c. Its upper end is set by the negative ε₁, and just beyond it ε is −7.5 + 7.5i along c."]}, "run_times": {"this_property": ["r²SCAN single point with independent-particle optics (5 atoms, 864 k-points, 69 bands, k·p interpolation between the k-points): 57 s on 4 vCPUs (Intel Xeon)."]}}